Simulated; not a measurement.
{"formula": "Y6RhGa2", "space_group": "P-62m", "property": "plasma frequency and Fermi velocity", "method": {"name": "r²SCAN", "program": "The DFT code and BoltzTraP2 26.3.1", "known_error": "In our tests on 28 metals, its plasma frequencies missed the measured ones by 13% in the median and were mostly too high, most of all in the magnets Fe and FeSn, at 1.7 and 2.6 times the measured."}, "notes": ["BoltzTraP2 interpolated the bands from 96 irreducible k-points. The sums over the Fermi surface are at 300 K, without spin–orbit coupling. The plasma frequency is Drude's, unscreened. All electrons are taken to have one mean free path λ, which isn't calculated. Correlations that make electrons heavier are left out."], "structure": {"cell": {"a": 7.756, "c": 4.438}, "sites": [["Y", "3f", 0.4129, 0, 0], ["Y", "3g", 0.7476, 0, 0.5], ["Rh", "1a", 0, 0, 0], ["Ga", "2d", "1/3", "2/3", 0.5]], "relaxed_in": "r²SCAN", "starting_structure": "a calculated one from the Alexandria database"}, "values": {"plasma_frequency_eV": 1.6, "rms_fermi_velocity_1e5_m_per_s": 2.53, "resistivity_times_mean_free_path_1e-16_ohm_m2": 55.8, "lowest_plasma_frequency_eV": 1.44, "highest_plasma_frequency_eV": 1.89, "resistivity_times_mean_free_path_along_best_axis_1e-16_ohm_m2": 38.3, "resistivity_times_mean_free_path_along_worst_axis_1e-16_ohm_m2": 72.2}, "ground_state": {"method": "r²SCAN", "program": "dft", "energy_above_hull_meV_per_atom": 55, "magnetic_order": "none"}, "notes_on_the_results": {"notes": ["The plasma frequency is 1.44 eV in the ab plane and 1.89 along c, with a root mean square of 1.60. On their own k-mesh, these sums have 0.39 states per eV and atom at the Fermi level.", "The resistivity times λ is 72.2 × 10⁻¹⁶ Ω m² in the ab plane and 38.3 along c, with a harmonic mean of 55.8."]}, "run_times": {"this_property": ["r²SCAN single point with band energies (9 atoms, 225 k-points, bands at 42 k-points): 26 s on 4 vCPUs (AMD EPYC).", "r²SCAN single point with band energies, 2 runs (9 atoms, 225 k-points): 10 s (bands at 96 k-points) and 19 s (bands at 320 k-points) on 16 vCPUs (AMD EPYC).", "BoltzTraP2, band interpolation and Boltzmann transport, 2 runs (9 atoms, 8 bands): 3 s (42 irreducible k-points) and 3 s (96 irreducible k-points) on 4 vCPUs (AMD EPYC).", "Together these used 9.9 vCPU-minutes."]}}